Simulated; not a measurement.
{"formula": "Sc6Au5Zn", "space_group": "Cmmm", "property": "Bader charges", "method": {"name": "r²SCAN, with Bader's analysis of the density", "program": "our DFT code", "known_error": "In our tests on over 100 crystals, our DFT code's and VASP's mean charges of an element differed by 0.01 e in the median, and by about 0.3 e at most, in perchlorates, where our DFT code's match a calculation with all the electrons."}, "notes": ["Sites are numbered by element in the order of the structure's list, and are given only where an element's atoms differ by 0.05 e or more.", "A Bader charge is not an oxidation state: in a salt it's usually smaller, and in an alloy it also counts how the atoms share the space.", "Our own script averages the atoms' charges, and gives any maximum of the density on a bond between two like atoms of a non-metal or metalloid to those atoms.", "Electrons between the atoms, as in an electride, count as an atom's unless the density has a maximum there.", "The values leave out spin–orbit coupling."], "values": {"mean_charges_e": {"Sc": 1.63, "Au": -1.79, "Zn": -0.81}, "charges_of_unlike_sites_e": {"Au1": -1.86, "Au2": -1.62, "Au3": -1.92}, "mean_basin_volumes_Å3": {"Sc": 11.2, "Au": 28.7, "Zn": 20.7}}, "structure": {"cell": {"a": 4.745, "b": 14.465, "c": 6.738}, "sites": [["Sc", "4k", 0, 0, 0.2438], ["Sc", "8n", 0, 0.3328, 0.2545], ["Au", "2b", 0.5, 0, 0], ["Au", "4i", 0, 0.1738, 0], ["Au", "4j", 0, 0.1492, 0.5], ["Zn", "2c", 0.5, 0, 0.5]], "relaxed_in": "r²SCAN", "starting_structure": "a calculated one from the Alexandria database"}, "ground_state": {"method": "r²SCAN", "program": "our DFT code", "energy_above_hull_meV_per_atom": 0, "magnetic_order": "none"}, "run_times": {"this_property": ["Our DFT code, r²SCAN single point with Bader charges (12 atoms, 384 k-points): 13 s on 16 vCPUs (AMD EPYC)."]}}